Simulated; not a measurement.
{"formula": "Mn7GeN2", "space_group": "P4/mmm", "property": "orbital make-up of the electronic states", "method": {"name": "r²SCAN, with Löwdin's projections of the states", "program": "our DFT code", "known_error": "In our tests on 61 crystals, our DFT code and VASP agreed within 0.05 eV on a centre and 1 point on a share nine times in ten, but another choice of orbitals often changes a share by 10 to 60% of itself, and typically moves a centre by 0.1 eV, or by 0.3 for an early metal's d and 0.7 for a metal's p."}, "notes": ["Our DFT code projects the states on free atoms' orbitals, made orthogonal by Löwdin's method, and our own script averages over energy, so counts and shares are approximate.", "A shell's centre is the mean energy of the middle 80% of its filled states, over all its element's atoms, and its marks are the means around their 10% and 90% points. Its count includes its share of the bonds, so a formally empty shell has one too.", "What a shell has below the lowest energy that is counted, as in the 2s bands of N, O and F, is left out, so its count can be short.", "Energies are from the Fermi level, and states are counted down to −12 eV, or −17 for Ge 4s. A shell may have gaps between its marks, so its centre is a mean and needn't be a level. Weight in a distant band can pull a mark far out, and the centre too.", "Densities of states are of both spins, and are converged to about 5%, except beside narrow peaks and in dips. Those at the Fermi level are averaged over about 0.1 eV, so beside a steep edge they take in its tail.", "The rest of the states lies in shells that aren't named, such as most elements' outer s, or in no orbital, as between the atoms. Most metals' empty p shells aren't projected on, so their neighbours' counts and shares take in part of that weight.", "The remaining notes are on the crystal's structure and ground state.", "r²SCAN can give a metal moments that are too large, or that the real one lacks, and can choose the wrong order.", "r²SCAN's large moments on Mn made several metals' volumes over 5% too large in our tests."], "structure": {"cell": {"a": 3.988, "c": 7.952}, "sites": [["Mn", "1a", 0, 0, 0], ["Mn", "1b", 0, 0, 0.5], ["Mn", "1c", 0.5, 0.5, 0], ["Mn", "4i", 0, 0.5, 0.2456], ["Ge", "1d", 0.5, 0.5, 0.5], ["N", "2g", 0, 0, 0.2467]], "relaxed_in": "r²SCAN", "starting_structure": "a calculated one, made by putting other elements into a structure from the Materials Project or the Crystallography Open Database and relaxing it with the learned potential PET-OMat"}, "values": {"filled_shells": {"Mn 3d": {"electrons_per_atom": 5.6, "centre_eV": -3.28, "lower_mark_eV": -5.6, "upper_mark_eV": -1.1}, "Ge 4s": {"electrons_per_atom": 1.6, "centre_eV": -9.24, "lower_mark_eV": -10.4, "upper_mark_eV": -3.4}, "Ge 4p": {"electrons_per_atom": 3.5, "centre_eV": -3.55, "lower_mark_eV": -6.2, "upper_mark_eV": -0.8}, "N 2p": {"electrons_per_atom": 4.4, "centre_eV": -6.24, "lower_mark_eV": -7.8, "upper_mark_eV": -2.6}}, "states_at_the_fermi_level_per_eV_per_atom": 0.5, "mean_states_per_eV_per_atom_in_ranges_from_the_fermi_level": {"−1.5 to 0 eV": 0.49, "−0.3 to 0 eV": 0.48, "0 to 0.3 eV": 0.59, "0 to 1.5 eV": 0.74}, "shares_at_the_fermi_level_percent": {"Mn 3d": 77, "Ge 4p": 6, "N 2p": 3, "the rest": 13}, "states_at_the_fermi_level_per_eV_per_atom_of_its_element": {"Mn 3d": 0.55, "Ge 4s": 0.019, "Ge 4p": 0.3, "N 2p": 0.086}}, "ground_state": {"method": "r²SCAN", "program": "our DFT code", "energy_above_hull_meV_per_atom": 20, "magnetic_order": "ferrimagnetic"}, "notes_on_the_results": {"notes": ["Within 1.5 eV of the Fermi level the density of states, per eV and atom and averaged over about 0.1 eV, is highest (1.16) at the upper end of that range. Within 1.5 eV of the Fermi level it is lowest (0.42) at −0.85 eV."]}, "run_times": {"this_property": ["Our DFT code, r²SCAN single point with density of states (10 atoms, 405 k-points, 2,601-point k-mesh for the density of states, spin-polarised): 28 s on 16 vCPUs (AMD EPYC)."]}}